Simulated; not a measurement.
{"formula": "Ba12Au6Sn", "space_group": "Im-3", "property": "Mössbauer parameters", "of": {"nucleus": "197Au"}, "method": {"name": "r²SCAN", "program": "dft", "known_error": "Those of linear gold(I) were 11 to 38% too small, and those of square-planar gold(III) up to 1.9 mm/s off, most of all where the measured one is near zero. These runs use the DFT code's usual PAW data, as the ground state did."}, "notes": ["The hyperfine field rests on the calculated magnetic order, leaves out its orbital and dipolar parts, which can be as large, and isn't given as a value. It has hardly been tested at this nucleus, and may be several times off.", "Spin–orbit coupling is left out, which can move the gradients at and beside Au and Sn. In our tests it moved some heavy elements' by next to nothing, and Bi's in Bi₂Se₃ by over half.", "The gradients are those of the magnetic state, whose order, uneven filling of the orbitals or slight distortion can give a site a gradient or an asymmetry that the structure's symmetry forbids.", "Where the asymmetry is near 1, the signs and Vzz's axis say little.", "A range runs over a site's atoms, which the magnetic state makes differ.", "The line was fitted to shifts from −1.47 to +2.45 mm/s, so one outside that range may be further off.", "The remaining notes are on the crystal's structure and ground state.", "r²SCAN can give a metal moments that are too large, or that the real one lacks, and can choose the wrong order."], "caution": "The crystal's structure or ground state is in some doubt; see the notes after the results.", "values": {"sites": {"Au": {"isomer_shift_mm_per_s": null, "quadrupole_splitting_mm_per_s": {"from": 2.45, "to": 2.73}, "Vzz_1e21_V_per_m2": {"from": 20.3, "to": 22.8}, "asymmetry": {"from": 0.89, "to": 0.94}, "Vzz_axis": "along ⟨100⟩", "contact_hyperfine_field_T": null}}}, "structure": {"cell": {"a": 11.566}, "sites": [["Ba", "24g", 0, 0.1769, 0.3027], ["Au", "12e", 0.1274, 0, 0.5], ["Sn", "2a", 0, 0, 0]], "relaxed_in": "r²SCAN", "starting_structure": "a calculated one from the Alexandria database"}, "ground_state": {"method": "r²SCAN", "program": "dft", "energy_above_hull_meV_per_atom": 37, "magnetic_order": "ferromagnetic"}, "notes_on_the_results": {"notes": ["The parameters are for atoms at rest. Velocities are for the γ ray of 77.3 keV. The splitting has the sign of eQVzz, for the ground level's tabulated quadrupole moment Q of +547 mb (Stone, IAEA, INDC(NDS)-0833, 2021).", "At Au the isomer shift comes out as +7.23 to +7.28 mm/s.", "At Au the calculation gives a contact hyperfine field of −33.5 to +47.8 T, counted as positive along the crystal's net spin moment.", "The isomer shift is against a source in Pt, from the density at the nucleus by a straight line that is fitted to the measured shifts of 12 sites. It misses those by nearly a fifth of their range, so the shift isn't given as a value.", "The remaining notes are on the crystal's structure and ground state.", "In its magnetic order, a distortion shifts atoms by up to 0.02 Å, which is averaged out in the structure that is given."]}, "run_times": {"this_property": ["r²SCAN single point with electric field gradients (19 atoms, 256 k-points, spin-polarised): 19 min on 16 vCPUs (Intel Xeon).", "r²SCAN single point with electric field gradients on a coarser k-mesh as a check (19 atoms, 108 k-points, spin-polarised): 9.7 min on 16 vCPUs (Intel Xeon).", "Together these used 7.6 vCPU-hours."]}}